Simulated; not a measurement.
{"formula": "CaSi2O5", "space_group": "P-1", "property": "point defect", "of": {"defect": "Cl on O's site", "site": ["O", "2i", 0.0696, 0.199, 0.387]}, "method": {"name": "HSE06 supercell at one k-point, with the atoms held where r²SCAN left them after a search in PBEsol, and corrected for its size", "program": "VASP 6.6.1, with our DFT code for the band gap and the permittivities, and pydefect 0.10.1 for the correction"}, "notes": ["Only the nearest neighbours are listed, so longer bonds may be left out.", "The remaining notes are on the crystal's structure and ground state.", "The measured crystal that matches it was made under high pressure, and may be only metastable at normal pressure.", "The gap in r²SCAN is typically 20 to 30% too narrow, by our tests."], "caution": "Some of these results are doubtful; see the notes after them.", "structure": {"cell": {"a": 6.52, "b": 7.243, "c": 7.55, "alpha": 69.52, "beta": 81.62, "gamma": 84.79}, "sites": [["Ca", "2i", 0.113, 0.5291, 0.2134], ["Ca", "2i", 0.318, 0.9587, 0.3202], ["Si", "1a", 0, 0, 0], ["Si", "1h", 0.5, 0.5, 0.5], ["Si", "2i", 0.1581, 0.1841, 0.5785], ["Si", "2i", 0.3, 0.7468, 0.778], ["Si", "2i", 0.3739, 0.3015, 0.93], ["O", "2i", 0.025, 0.8477, 0.2417], ["O", "2i", 0.0696, 0.199, 0.387], ["O", "2i", 0.1204, 0.8054, 0.9339], ["O", "2i", 0.2167, 0.496, 0.9002], ["O", "2i", 0.2496, 0.3998, 0.5386], ["O", "2i", 0.2537, 0.1002, 0.9853], ["O", "2i", 0.3263, 0.9985, 0.6338], ["O", "2i", 0.3846, 0.6893, 0.5809], ["O", "2i", 0.4499, 0.6573, 0.2554], ["O", "2i", 0.4779, 0.2761, 0.1231]], "relaxed_in": "r²SCAN", "starting_structure": "a measured one from the Crystallography Open Database"}, "values": {"host_band_gap_eV": 6.94, "stable_charges": [1, -1], "transition_levels": [{"charges": "+1/-1", "above_valence_band_eV": 4.93, "below_conduction_band_eV": 2.01}]}, "ground_state": {"method": "r²SCAN", "program": "our DFT code", "energy_above_hull_meV_per_atom": 62, "magnetic_order": "none"}, "notes_on_the_results": {"notes": ["Charges from +1 to −1 were calculated, in a supercell of 128 atoms whose images lie 10.4 Å apart. There, at one mean-value k-point, away from Γ, VASP relaxed 13 defect structures with PBEsol, and then, with r²SCAN, the best at each charge that the defect held. A relaxation stops, often at its first step in the second functional, once it is predicted to gain under 4 meV more in the first or 8 meV in the second, and that gain is counted. One that runs out of steps may have up to 50 meV left. The size correction (after Kumagai and Oba) uses a static permittivity of 8.5 to 10.2 by axis. Of three sites it is on the one that is lowest at a charge of +1, by 0.55 and 1.71 eV in PBEsol. Its other charges were started only there, and on another site its levels may differ. Of the ten sites that O has, only three were calculated.", "VASP then ran HSE06 on three of the defect's structures and on the perfect cell, with the atoms held. Those are the states that were stable in r²SCAN or might become so, and the hybrid hasn't tested any other charge. The valence-band top is the perfect cell's highest level, moved by r²SCAN's step from its k-point to the true top, and the gap of 6.9 eV is HSE06's by our DFT code.", "As the Fermi level rises through the gap, the defect's charge goes from +1 to −1. (+1/−1) lies 4.93 eV above the valence-band top and 2.01 eV below the conduction-band bottom. It takes more than one electron at once (negative U), and there the charge 0 lies 0.66 eV higher.", "Counting from the valence-band top, the study from r²SCAN's energies, in the same gap, has (+1/−1) at 4.98 eV.", "At a charge of +1, it has 1 Si at 2.10 Å and 2 Ca at 2.58 to 2.68 Å, where O had 1 Si at 1.60 Å and 2 Ca at 2.31 to 2.40 Å. At a charge of −1, it has 2 Si at 2.43 to 2.88 Å, 3 Ca at 2.55 to 2.84 Å and 8 O at 2.74 to 2.94 Å, where O had 1 Si at 1.60 Å, 2 Ca at 2.31 to 2.40 Å and 5 O at 2.58 to 2.94 Å, and lies 0.4 Å off the site, and one Si atom has moved 1.0 Å away from the defect's site.", "HSE06 often makes so wide a gap too narrow, by a few tenths of an eV or, in the widest, by over 2 eV, so levels may lie further from one edge or both than is given, and one just inside the true gap may be missed.", "Another form of this crystal is 1 meV per atom lower, so this one may be unstable to a distortion that this supercell can't hold."], "on_the_method": {"known_error": "Twenty donors' levels were 0.13 eV from measured ones on average, but the eight deeper than 0.1 eV were 0.3 off and the worst 1.2."}}, "run_times": {"this_property": ["Our DFT code, r²SCAN single point (32 atoms, 36 k-points): 7 s on 16 vCPUs (AMD EPYC).", "Our DFT code, HSE06 single point with band energies (32 atoms, 18 k-points, bands at 2 k-points): 1.8 min on 16 vCPUs (AMD EPYC).", "Our DFT code, r²SCAN single point with band energies (32 atoms, 60 k-points, bands at 4 k-points): 11 s on 16 vCPUs (AMD EPYC).", "Our DFT code, r²SCAN DFPT Γ-point phonons, permittivity and Born charges with their ground state (32 atoms, 36 k-points, further k-points of its own for the field's response): 86 s on 16 vCPUs (AMD EPYC).", "pydefect, finite-size charge corrections, 14 runs: 2 to 3 s each on 4 vCPUs, summing to 34 s.", "Its runs, timed or not, include those on the perfect crystal, and the semilocal search for the defect's structures."]}}